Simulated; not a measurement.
{"formula": "ZrCo3Si2", "space_group": "C2/m", "property": "relaxed structure and formation energy", "method": {"name": "r²SCAN", "program": "dft", "known_error": "On magnetic metals in our tests, it missed measured formation enthalpies by 0.08 eV per atom and volumes by 2% on average. Its competing phases and elements may have used any of our builds. Put on one zero, their energies agreed within 0.13 meV per atom in nine of ten, but about one magnetic run in fifty ended in another state."}, "notes": ["A learned potential took the relaxation's first steps, and DFT finished it. No distortion of lower symmetry was looked for, except any that an order of spins or orbitals brings, so the crystal may be unstable against one.", "The hull is built from a list of measured and predicted phases of these elements, in the same method. Most of those were relaxed by a learned potential and then loosely by DFT, which in a few left the potential's cell as it was.", "In our tests the cohesive energies of 22 transition metals missed by 0.4 eV per atom on average, and a compound carries its elements' errors in proportion.", "The states at the Fermi level are averaged over about 0.1 eV.", "A label such as Zr1 counts that element's sites, in the structure's order.", "The formation energy is relative to ω-Zr (lower in r²SCAN than its usual form), ferromagnetic fcc Co (lower in r²SCAN than its usual form) and diamond Si.", "Our list of phases has no other structure of this formula, so none was compared.", "r²SCAN puts the magnetic metals Cr, Fe and Co too low in energy beside many of their compounds, so one that has been made can seem unstable, most of all where that element is among its competing phases. In our tests, the formation energies of CoSb, Co₂P, Zr₂Co, HfCo₂, FeGe, FeSi and Cr₃Si lay about 0.1 to 0.2 eV per atom above measured ones, but those of Pt's alloys with Cr or Fe (CrPt₃, FePt, FePt₃ and Fe₃Pt) lay about as far below.", "r²SCAN can give a metal moments that are too large, or that the real one lacks, and can choose the wrong order."], "caution": "Some of these results are doubtful; see the notes after them.", "values": {"formation_energy_eV_per_atom": -0.594, "energy_above_hull_meV_per_atom": 27, "cohesive_energy_eV_per_atom": 5.46, "band_gap_eV": 0.0, "states_at_fermi_level_per_eV_per_atom": 0.38, "unenhanced_sommerfeld_coefficient_mJ_per_K2_per_mol_of_atoms": 0.9, "density_g_per_cm3": 7.0, "volume_Å3_per_atom": 12.82, "magnetic_order": "antiferromagnetic", "kind_of_order_is_decided_in_this_method": true, "net_moment_μB_per_formula_unit": 0.0, "dimensions_of_bonding": 3, "is_polar": false, "nearest_neighbours_Å": {"Co–Si": 2.19, "Zr–Co": 2.77, "Zr–Si": 2.78}, "neighbours": {"Zr1": "10 Co (4 at 2.77, 2 at 2.85 and 4 at 3.30 Å), 6 Si (2 at 2.85 and 4 at 2.88 Å) and 2 Zr at 3.67 Å", "Zr2": "6 Si (2 at 2.78, 2 at 2.80 and 2 at 2.87 Å) and 11 Co at 2.91 to 3.23 Å", "Co1": "4 Si (2 at 2.22 and 2 at 2.36 Å), 4 Co at 2.58 Å and 4 Zr at 3.03 Å", "Co2": "4 Si (2 at 2.25 and 2 at 2.34 Å), 5 Co (1 at 2.39, 2 at 2.58 and 2 at 2.65 Å) and 3 Zr (1 at 2.85, 1 at 2.91 and 1 at 3.11 Å)", "Co3": "4 Si (1 at 2.19, 1 at 2.25 and 2 at 2.30 Å), 5 Co (1 at 2.39, 2 at 2.61 and 2 at 2.63 Å) and 3 Zr (2 at 2.94 and 1 at 3.06 Å) [distorted cuboctahedron]", "Co4": "4 Si (1 at 2.27, 1 at 2.29 and 2 at 2.31 Å), 3 Co (1 at 2.40 and 2 at 2.73 Å) and 5 Zr (2 at 3.02, 1 at 3.23 and 2 at 3.30 Å)", "Co5": "4 Si (1 at 2.22, 2 at 2.34 and 1 at 2.41 Å), 5 Co (1 at 2.40, 2 at 2.63 and 2 at 2.65 Å) and 3 Zr (2 at 2.77 and 1 at 3.16 Å)", "Si1": "6 Co at 2.25 to 2.34 Å and 3 Zr (1 at 2.85 and 2 at 2.87 Å)", "Si2": "7 Co at 2.19 to 2.34 Å, 1 Si at 2.75 Å and 2 Zr at 2.78 Å", "Si3": "5 Co at 2.25 to 2.41 Å, 1 Si at 2.75 Å and 4 Zr (2 at 2.80 and 2 at 2.88 Å)"}, "lowest_mixture_of_other_formulas": [{"formula": "Zr6Co16Si7", "space_group": "Fm-3m", "share_of_atoms": 0.345, "formation_energy_eV_per_atom": -0.599, "structure_is_from": "the Materials Project"}, {"formula": "ZrCo6Si4", "space_group": "P-6m2", "share_of_atoms": 0.327, "formation_energy_eV_per_atom": -0.523, "structure_is_by_analogy": true}, {"formula": "ZrCo2Si2", "space_group": "I4/mmm", "share_of_atoms": 0.327, "formation_energy_eV_per_atom": -0.744, "structure_is_from": "the Materials Project"}], "energy_above_that_mixture_meV_per_atom": 27}, "structure": {"cell": {"a": 14.822, "b": 3.672, "c": 8.925, "beta": 108.1}, "sites": [["Zr", "2a", 0, 0, 0], ["Zr", "4i", 0.1548, 0, 0.6933], ["Co", "2d", 0, 0.5, 0.5], ["Co", "4i", 0.046, 0, 0.3343], ["Co", "4i", 0.2145, 0, 0.3939], ["Co", "4i", 0.3213, 0, 0.0283], ["Co", "4i", 0.3788, 0, 0.8046], ["Si", "4i", 0.2014, 0, 0.1358], ["Si", "4i", 0.3615, 0, 0.548], ["Si", "4i", 0.4644, 0, 0.2236]], "relaxed_in": "r²SCAN", "before_relaxation": {"source": "a calculated one from the Alexandria database", "space_group": "C2/m", "cell": {"a": 14.879, "b": 3.668, "c": 9.022, "beta": 107.87}, "sites": [["Zr", "2a", 0, 0, 0], ["Zr", "4i", 0.1586, 0, 0.6972], ["Co", "2d", 0, 0.5, 0.5], ["Co", "4i", 0.0454, 0, 0.3371], ["Co", "4i", 0.2151, 0, 0.3923], ["Co", "4i", 0.322, 0, 0.033], ["Co", "4i", 0.3793, 0, 0.8011], ["Si", "4i", 0.1978, 0, 0.1312], ["Si", "4i", 0.3612, 0, 0.5471], ["Si", "4i", 0.4639, 0, 0.2224]]}}, "notes_on_the_results": {"notes": ["The relaxed crystal is itself among the listed phases, one from Alexandria.", "In its magnetic order, a distortion shifts atoms by up to 0.01 Å, which is averaged out in the structure that is given."]}, "run_times": {"relaxation_and_ground_state": ["The learned potential PET-OMat, first guess at the structure, which DFT may not use (18 atoms): 10 s on 4 vCPUs (Intel Xeon).", "r²SCAN single point (18 atoms, 60 k-points, spin-polarised): 45 s on 4 vCPUs (AMD EPYC).", "r²SCAN single point, 33 runs: from 6 s (18 atoms, 225 k-points, light settings) to 3.3 min (36 atoms, 240 k-points, spin-polarised) on 16 vCPUs (AMD EPYC), summing to 35 min.", "r²SCAN relaxation, 2 runs (spin-polarised): 54 s (18 atoms, 200 k-points, 6 steps) and 3.9 min (36 atoms, 100 k-points, 7 steps) on 16 vCPUs (AMD EPYC).", "r²SCAN single point, with its SCF unconverged (36 atoms, 120 k-points, spin-polarised, light settings): 11 min on 16 vCPUs (AMD EPYC).", "r²SCAN single point (36 atoms, 120 k-points, spin-polarised, light settings): 7.4 min on 32 vCPUs (AMD EPYC).", "r²SCAN single point with band energies, 2 runs (36 atoms, 240 k-points, bands at 146 k-points, spin-polarised): 4.3 to 4.4 min each on 16 vCPUs (AMD EPYC).", "Together these used 20 vCPU-hours."]}}